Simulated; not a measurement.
{"formula": "BS2", "space_group": "P2_1/c", "property": "point defect", "of": {"defect": "Cl on S's site", "site": ["S", "4e", 0.245, 0.0329, 0.2728]}, "method": {"name": "HSE06 supercell at one k-point, with the atoms held where r²SCAN+rVV10 left them after a search in PBEsol, and corrected for its size", "program": "VASP 6.6.1, with our DFT code for the band gap and the permittivities, and pydefect 0.10.1 for the correction"}, "notes": ["Charges from +1 to −1 were calculated, in a supercell of 72 atoms whose images lie 10.5 Å apart. There, at one mean-value k-point, away from Γ, VASP relaxed 14 defect structures with PBEsol, and then, with r²SCAN+rVV10, the best at each charge that the defect held. A relaxation stops, often at its first step in the second functional, once it is predicted to gain under 4 meV more in the first or 8 meV in the second, and that gain is counted. One that runs out of steps may have up to 50 meV left. The size correction (after Kumagai and Oba) uses a static permittivity of 2.9 to 6.7 by axis. Of three sites it is on the one that is lowest at a charge of +1, by 0.07 and 0.40 eV in PBEsol. Its other charges were started only there, and on another site its levels may differ. Of the four sites that S has, only three were calculated.", "Only the nearest neighbours are listed, so longer bonds may be left out.", "The remaining notes are on the crystal's structure and ground state.", "The gap in r²SCAN+rVV10 is typically 20 to 30% too narrow, by our tests."], "caution": "Some of these results are doubtful; see the notes after them.", "structure": {"cell": {"a": 6.806, "b": 10.544, "c": 7.683, "beta": 117.68}, "sites": [["B", "4e", 0.02, 0.1344, 0.2516], ["B", "4e", 0.1728, 0.6334, 0.7655], ["S", "4e", 0.0832, 0.1977, 0.759], ["S", "4e", 0.2451, 0.5857, 0.2753], ["S", "4e", 0.245, 0.0329, 0.2728], ["S", "4e", 0.3886, 0.7393, 0.7845]], "relaxed_in": "r²SCAN+rVV10", "starting_structure": "a calculated one from the Materials Cloud three-dimensional crystals database, as copied in the data set Massive Atomic Diversity"}, "values": {"host_band_gap_eV": 3.27, "stable_charges": [1, 0, -1], "transition_levels": [{"charges": "+1/0", "above_valence_band_eV": 1.04, "below_conduction_band_eV": 2.23}, {"charges": "0/-1", "above_valence_band_eV": 1.66, "below_conduction_band_eV": 1.61}]}, "ground_state": {"method": "r²SCAN+rVV10", "program": "our DFT code", "energy_above_hull_meV_per_atom": 0, "magnetic_order": "none"}, "notes_on_the_results": {"notes": ["VASP then ran HSE06 on three of the defect's structures and on the perfect cell, with the atoms held. Those are the states that were stable in r²SCAN or might become so, and the hybrid hasn't tested any other charge. The valence-band top is the perfect cell's highest level, moved by r²SCAN's step from its k-point to the true top, and the gap of 3.3 eV is HSE06's by our DFT code.", "As the Fermi level rises through the gap, the defect's charge goes from +1 to 0, then −1. (+1/0) lies 1.04 eV above the valence-band top and 2.23 eV below the conduction-band bottom. (0/−1) lies 1.66 eV above the valence-band top and 1.61 eV below the conduction-band bottom.", "Counting from the valence-band top, the study from r²SCAN+rVV10's energies, in the same gap, has (+1/0) at 0.88 eV; (0/−1) at 1.66 eV.", "At a charge of +1, it has 2 B at 1.86 Å, where S had 2 B at 1.81 Å. At a charge of 0, with one unpaired electron and 74% of the atoms' spin on one S, it has 1 B at 1.75 Å, where S had 2 B at 1.81 Å (of which 1 B is now 3.28 Å away), and one B atom has moved 1.5 Å away from the defect's site. At a charge of −1, it has 1 B at 1.74 Å, where S had 2 B at 1.81 Å (of which 1 B is now 3.26 Å away), and lies 0.3 Å off the site, and one B atom has moved 1.6 Å away from the defect's site.", "HSE06 often makes so wide a gap too narrow, by a few tenths of an eV or, in the widest, by over 2 eV, so levels may lie further from one edge or both than is given, and one just inside the true gap may be missed."], "on_the_method": {"known_error": "Twenty donors' levels were 0.13 eV from measured ones on average, but the eight deeper than 0.1 eV were 0.3 off and the worst 1.2."}}, "run_times": {"this_property": ["Our DFT code, r²SCAN single point (24 atoms, 24 k-points): 14 s on 4 vCPUs (AMD EPYC).", "Our DFT code, r²SCAN single point (24 atoms, 90 k-points): 12 s on 16 vCPUs (AMD EPYC).", "Our DFT code, r²SCAN single point with band energies, 3 runs (24 atoms, 24 k-points): from 9 s (bands at 43 k-points) to 16 s (bands at 73 k-points) on 16 vCPUs (AMD EPYC), summing to 35 s.", "Our DFT code, HSE06 single point with band energies (24 atoms, 24 k-points, bands at 3 k-points): 82 s on 32 vCPUs (AMD EPYC).", "Our DFT code, r²SCAN single point with band energies (24 atoms, 48 k-points, bands at 4 k-points): 9 s on 16 vCPUs (AMD EPYC).", "Our DFT code, r²SCAN DFPT Γ-point phonons, permittivity and Born charges with their ground state (24 atoms, 32 k-points, further k-points of its own for the field's response): 64 s on 16 vCPUs (AMD EPYC).", "pydefect, finite-size charge corrections, 15 runs: 2 to 5 s each on 4 vCPUs (AMD EPYC), summing to 40 s.", "Its runs, timed or not, include those on the perfect crystal, and the semilocal search for the defect's structures."]}}